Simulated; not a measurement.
{"formula": "Y3NbO7", "space_group": "C222_1", "property": "electric field gradients and quadrupole couplings", "method": {"name": "r²SCAN", "program": "dft", "known_error": "In our tests on 74 crystals, 83 quadrupole couplings of various elements lay typically 10% from the measured ones, and within 25% four times in five, though small ones can be far off."}, "notes": ["The gradients are for atoms at rest. Vzz is the tensor's principal value of largest size. A coupling is the size of eQVzz/h, for the isotope's tabulated quadrupole moment Q (Stone, IAEA, INDC(NDS)-0833, 2021). A site's number counts its element's sites in the structure's order.", "The remaining notes are on the crystal's structure and ground state.", "In a wide-gap oxide of Ti, V, Nb, Ta, Mo or W, the gap in r²SCAN is typically 0 to 15% below the measured edge of absorption, by our tests."], "caution": "Some of these results are doubtful; see the notes after them.", "structure": {"cell": {"a": 7.514, "b": 10.486, "c": 7.428}, "sites": [["Y", "4a", 0.0353, 0, 0], ["Y", "8c", 0.2322, 0.2681, 0.759], ["Nb", "4a", 0.5024, 0, 0], ["O", "4b", 0, 0.1289, 0.25], ["O", "4b", 0, 0.5691, 0.25], ["O", "4b", 0, 0.8604, 0.25], ["O", "8c", 0.1787, 0.372, 0.0447], ["O", "8c", 0.2057, 0.3769, 0.4767]], "relaxed_in": "r²SCAN", "starting_structure": "a calculated one from the Alexandria database"}, "values": {"sites": {"Y1": {"Vzz_1e21_V_per_m2": 11.1, "asymmetry": 0.67}, "Y2": {"Vzz_1e21_V_per_m2": -7.85, "asymmetry": 0.75}, "Nb": {"Vzz_1e21_V_per_m2": 11.8, "asymmetry": 0.06, "Vzz_axis": "at 68° to its shortest bond (to O)", "isotope": "93Nb", "quadrupole_coupling_size_MHz": 90.9, "highest_NQR_line_MHz": 15.1}, "O1": {"Vzz_1e21_V_per_m2": 0.96, "asymmetry": 0.06, "isotope": "17O", "quadrupole_coupling_size_MHz": 0.593, "highest_NQR_line_MHz": 0.178}, "O2": {"Vzz_1e21_V_per_m2": -0.94, "asymmetry": 0.68, "isotope": "17O", "quadrupole_coupling_size_MHz": 0.584, "highest_NQR_line_MHz": 0.163}, "O3": {"Vzz_1e21_V_per_m2": -2.41, "asymmetry": 0.8, "isotope": "17O", "quadrupole_coupling_size_MHz": 1.49, "highest_NQR_line_MHz": 0.408}, "O4": {"Vzz_1e21_V_per_m2": 2.07, "asymmetry": 0.74, "isotope": "17O", "quadrupole_coupling_size_MHz": 1.28, "highest_NQR_line_MHz": 0.354}, "O5": {"Vzz_1e21_V_per_m2": 1.17, "asymmetry": 0.37, "isotope": "17O", "quadrupole_coupling_size_MHz": 0.722, "highest_NQR_line_MHz": 0.211}}}, "ground_state": {"method": "r²SCAN", "program": "dft", "energy_above_hull_meV_per_atom": 7, "magnetic_order": "none"}, "notes_on_the_results": {"notes": ["Among the atoms of Nb, Vzz lies along 2 different directions.", "By Löwdin's projections, Nb's d orbitals hold 3.03 electrons, and dxy + dx²−y² − (dxz + dyz)/2 − dz² is +0.09, with z along the axis of Vzz. These counts move charge from anions to cations, so they compare only between sites with like neighbours, and to about 0.03 electron. A positive imbalance makes Vzz more positive, but uneven p orbitals, which aren't counted, often outweigh it.", "Where the asymmetry is near 1, Vzz's sign and axis say little."]}, "run_times": {"this_property": ["r²SCAN single point with electric field gradients (22 atoms, 128 k-points): 20 s on 4 vCPUs (AMD EPYC).", "r²SCAN single point (22 atoms, 128 k-points): 28 s on 4 vCPUs (AMD EPYC).", "Together these used 3.2 vCPU-minutes."]}}